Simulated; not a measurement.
{"material": "amorphous Zr₆₇Al₃₃ oxynitride with 49% N", "nominal_atomic_percent": {"Al": 13.34, "N": 29.19, "O": 30.38, "Zr": 27.08}, "how_its_cells_were_made": "The learned potential PET-MAD-S 1.6 cooled 6 melts of about 100 atoms (starting temperature 3800 to 4100 K) at 84 to 270 K/ps, with its pressure corrected to DFT's, to 45% of their starting temperature, and then to 300 K in a few ps. VASP, in r²SCAN+rVV10 without spin, then relaxed each glass's atoms and volume at 0 K. Springs kept the hot anions from pairing. So fast a quench leaves more disorder than a real glass has, and the composition may really crystallise or unmix.", "cell": "Number 6 of 6. One cell's values scatter about the glass's.", "atoms_in_the_cell": {"Al": 14, "N": 30, "O": 30, "Zr": 27}, "structure": {"method": "A learned potential's quench, last relaxed in r²SCAN+rVV10 by our DFT code.", "cubic_cell_side_angstrom": 10.86, "positions_angstrom": {"Al": [[0.24, 3.05, 8.64], [1.92, 2.88, 5.84], [0.87, 2.24, 0.83], [4.36, 3.79, 4.32], [10.64, 8.15, 7.97], [5.71, 0.77, 10.44], [3.33, 9.91, 9.38], [5.31, 0.78, 4.11], [5.88, 8.77, 9.41], [0.87, 5.84, 9.11], [8.19, 0.58, 4.99], [3.9, 2.02, 1.74], [2.99, 7.17, 7.82], [8.4, 3.21, 6.98]], "N": [[0.98, 6.76, 7.44], [4.15, 8.49, 8.54], [2.83, 9.17, 0.25], [0.76, 4.09, 4.87], [2.91, 2.79, 3.11], [9.94, 4.25, 7.77], [6.1, 8.07, 5.27], [0.25, 8.34, 1.24], [7.78, 1.59, 6.44], [9.5, 10.28, 10.8], [10.54, 2.84, 10.43], [8.58, 6.27, 6.35], [3.36, 7.55, 5.79], [1.75, 0.07, 9.18], [8.91, 7.75, 8.49], [5.12, 0.2, 5.81], [4.48, 3.41, 9.05], [1.66, 2.33, 7.58], [3.99, 0.27, 2.74], [8.57, 1.71, 1.17], [0.68, 0.6, 1.71], [5.85, 8.09, 2.32], [8.5, 4.1, 2.76], [7.06, 0.38, 3.43], [5.54, 2.17, 0.86], [7.08, 1.54, 9.44], [7.03, 4.18, 7.95], [4.48, 0.53, 9.05], [5.63, 5.07, 5.29], [6.57, 9.48, 7.82]], "O": [[9.61, 1.14, 4.02], [3.65, 3.31, 5.9], [0.28, 5.79, 2.06], [6.05, 5.54, 2.84], [1.39, 9.6, 3.88], [1.64, 4.27, 9.28], [8.24, 7.12, 3.79], [3.98, 5.76, 8.08], [8.84, 9.11, 2.43], [5.38, 5.31, 10.85], [8.77, 6.66, 1.22], [5.53, 2.55, 3.81], [8.84, 3.9, 5.36], [6.98, 7.7, 10.33], [3.43, 5.28, 3.92], [10.25, 5.92, 10.07], [2.31, 6.71, 9.79], [7.96, 4.69, 10.58], [8.41, 9.71, 5.3], [2.5, 9.94, 6.6], [0.27, 3.31, 2.11], [10.14, 1.39, 8.18], [10.8, 9.35, 6.72], [1.35, 1.3, 5.21], [0.17, 7.05, 4.62], [5.62, 9.9, 0.03], [2.63, 2.26, 0.37], [0.27, 8.54, 9.56], [2.68, 5.27, 1.11], [3.23, 7.75, 2.58]], "Zr": [[10.01, 3.1, 3.88], [4.68, 6.89, 4.1], [1.52, 8.46, 5.48], [10.06, 7.4, 2.8], [9.44, 0.13, 2.03], [1.88, 4.56, 2.94], [7.07, 2.37, 2.32], [6.29, 0.66, 7.5], [6.38, 3.51, 9.91], [7.16, 8.98, 3.62], [3.51, 4.99, 10.08], [0.93, 0.35, 7.27], [0.88, 10.04, 0.03], [2.0, 7.32, 1.0], [2.99, 1.95, 9.15], [5.03, 4.39, 7.11], [8.57, 5.62, 8.56], [9.27, 8.16, 10.57], [7.51, 5.34, 4.49], [1.95, 0.57, 3.42], [9.06, 1.26, 9.98], [9.7, 4.53, 0.9], [6.69, 6.42, 1.16], [10.54, 5.54, 6.07], [4.33, 9.36, 1.66], [7.85, 8.29, 6.6], [4.6, 9.18, 6.5]]}}, "density": {"method": "The volume that VASP's r²SCAN+rVV10 gave after the learned potential's quench.", "known_error": "It was 4% from the measured density (root mean square) in 45 oxide glasses and dense films.", "g_per_cm3": 4.85}, "thermal_conductivity": {"method": "Calculated by the harmonic theory of Allen and Feldman, in r²SCAN+rVV10 without spin, by our plane-wave PAW DFT code. That relaxed the cell's atoms again at its volume, to 0.003 eV/Å, and found its force constants by perturbation theory, at 500 eV and Γ. They were interpolated to 4×4×4 wavevectors, with the long-ranged forces of the Born charges. A mode's diffusivity sums its couplings to the others by the heat flux, and we gave that sum's delta function a Gaussian's standard deviation of 1.2 meV, which is four spacings of the lower half of the modes. The modes have Bose–Einstein statistics, and the structure is frozen at every temperature. Anharmonicity, the long free paths of sound waves, any electrons' heat and a film's interfaces are left out.", "known_error": "It usually reads low, and it failed its check on films. For about 55 bulk oxide glasses at room temperature, it gave a median 0.8 of the measured value, and 0.65 to 1.1 for eight in ten. About a quarter of those were measured as diffusivities, which we multiplied by our own heat capacities. For 19 oxide and nitride films the median was 0.8 too, but that range was 0.5 to 1.6, and it predicted the changes between one laboratory's films no better than assuming none. In–Zn and In–Ga–Zn oxides read 0.45 to 0.75, and no oxide of Hf or Zr could be checked. Other temperatures are nearly unchecked, and the cold values can be much lower still, as Si₃N₄'s was at 100 K.", "cautions": ["Some of these results are doubtful; see the notes after them."], "at_300_k_w_per_m_k": 0.989, "along_x_y_and_z_at_300_k_w_per_m_k": [1.03, 0.973, 0.965], "by_temperature_w_per_m_k": {"100 K": 0.462, "150 K": 0.661, "200 K": 0.807, "250 K": 0.913, "300 K": 0.989, "400 K": 1.09, "500 K": 1.14, "600 K": 1.17}, "notes_on_the_results": {"cautions": ["In this cell, the Bragg reflections are near or over our limit for a glass, so there may be some crystalline order."]}}, "dielectric_response": {"method": "Perturbation theory in r²SCAN+rVV10 by our DFT code, on a shifted 2×2×2 mesh, with the ions' part from the harmonic modes at Γ. One soft mode can dominate that part in a cell.", "known_error": "These weren't themselves checked against measurements. In 356 oxide cells both constants were a median 2% above those of a method in VASP, whose static constant erred by about 25% against measured oxides. That one was 1.6 to 1.8 times too high for five of nine films with much La or Zr, and only 0.4 to 0.6 of the four highest measured constants, those of Nb₂O₅, SrTa₂O₆, LaLuO₃ and a bismuth borate.", "electronic_dielectric_constant": 5.57, "static_dielectric_constant": 22.1, "mean_born_charges_e": {"Al": 2.85, "N": -3.11, "O": -2.62, "Zr": 4.9}}, "notes_on_the_results": {"remarks": ["2 of the 6 melts showed Bragg peaks at first, and ended amorphous only when cooled again, faster."]}, "run_times": ["r²SCAN+rVV10 relaxation, perturbation theory with a field and Allen–Feldman sums in our DFT code (101 atoms): 475 s on 16 vCPUs (AMD EPYC)."]}